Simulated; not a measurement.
{"formula": "LiBaVCl6", "space_group": "P312", "property": "magnetic ground state among collinear orders", "method": {"name": "r²SCAN+U+rVV10 (U = 1 eV on V)", "program": "dft", "known_error": "On oxides and halides with a U in our tests, it told rightly whether a magnet has a net moment or is an antiferromagnet in 158 of 184, missed measured ordered moments by 0.3 μB on average, and gave an order to 10 of 11 that really have none. Its competing phases and elements may have used any of our builds. Put on one zero, their energies agreed within 0.13 meV per atom in nine of ten, but about one magnetic run in fifty ended in another state."}, "notes": ["The moments are spins alone, and a site's is that within a sphere whose radius is about 0.4 of its atom's shortest bond.", "In our tests on five chlorides and bromides, the gap in r²SCAN with a U was up to 1.5 eV too narrow."], "caution": "Some of these results are doubtful; see the notes after them.", "values": {"magnetic_order": "ferromagnetic", "kind_of_order_is_decided_in_this_method": false, "net_moment_μB_per_formula_unit": 2.0, "magnetisation_T": 0.099, "site_moments_μB": {"V": 1.76}, "list_of_orders": [{"order": "spins opposed in none of the V–V pairs at 6.46 Å and all at 6.53 Å", "energy_meV_per_magnetic_atom": -0.1}, {"order": "parallel spins", "energy_meV_per_magnetic_atom": 0}, {"order": "spins opposed in 2/3 of the V–V pairs at 6.46 Å and all at 6.53 Å", "energy_meV_per_magnetic_atom": 0.2}, {"order": "spins opposed in 2/3 of the V–V pairs at 6.46 Å and none at 6.53 Å", "energy_meV_per_magnetic_atom": 0.2}]}, "structure": {"cell": {"a": 6.465, "c": 6.533}, "sites": [["Li", "1a", 0, 0, 0], ["Ba", "1d", "1/3", "2/3", 0.5], ["V", "1e", "2/3", "1/3", 0], ["Cl", "6l", 0.3499, 0.0448, 0.7898]], "relaxed_in": "r²SCAN+U+rVV10 (U = 1 eV on V)", "starting_structure": "a calculated one from the Alexandria database"}, "ground_state": {"method": "r²SCAN+U+rVV10", "program": "dft", "energy_above_hull_meV_per_atom": 53}, "notes_on_the_results": {"notes": ["By their coarse meshes of k-points, the list's energies can be several meV off.", "The lowest orders that were compared lie within 1 meV per magnetic atom of each other, so in this method the crystal would order only below about 10 K, if at all, unless other pairs of spins couple more strongly.", "The magnetic order is undecided, since the lowest states are too close to rank with confidence. One of them has opposed spins and no net moment, and the values are for another.", "No state is clearly lower than this one, of those found from five collinear starts. The list's distances and energies, per V, are from rougher runs with fewer k-points, on the structure relaxed from parallel spins. With the full k-points, and relaxed only where that promised a gain, the best other state lies 0.1 meV per V lower. That is so slight that parallel spins are shown by convention. The gap depends on the order: in r²SCAN+U+rVV10 and on the same k-points, another state, with opposed spins and no net moment, has a gap that is 0.11 eV wider. In the rougher runs, an opposed order at +0.2 meV per V has a gap in r²SCAN+U+rVV10 that is 0.19 eV wider than parallel spins'. The list leaves out the state without moments, which lies at +2057.", "The electrons with a U may settle in several states, and this is the lowest that a search found in this cell."]}}